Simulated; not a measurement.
{"formula": "ScVPd6", "space_group": "P4/mmm", "property": "relaxed structure and formation energy", "method": {"name": "r²SCAN", "program": "dft", "known_error": "On magnetic metals in our tests, it missed measured formation enthalpies by 0.08 eV per atom and volumes by 2% on average. Its competing phases and elements may have used any of our builds. Put on one zero, their energies agreed within 0.13 meV per atom in nine of ten, but about one magnetic run in fifty ended in another state."}, "notes": ["A learned potential took the relaxation's first steps, and DFT finished it. No distortion of lower symmetry was looked for, except any that an order of spins or orbitals brings, so the crystal may be unstable against one.", "The hull is built from a list of measured and predicted phases of these elements, in the same method. Most of those were relaxed by a learned potential and then loosely by DFT, which in a few left the potential's cell as it was.", "In our tests the cohesive energies of 22 transition metals missed by 0.4 eV per atom on average, and a compound carries its elements' errors in proportion.", "The states at the Fermi level are averaged over about 0.1 eV.", "A label such as Pd1 counts that element's sites, in the structure's order.", "The formation energy is relative to hcp Sc (ferromagnetic in r²SCAN, unlike the real metal; the moments lower that metal by about 40 meV per Sc atom), bcc V and fcc Pd (ferromagnetic in r²SCAN, unlike the real metal; the moments lower that metal by about 10 meV per Pd atom).", "Our list of phases has no other structure of this formula, so none was compared.", "r²SCAN can give a metal moments that are too large, or that the real one lacks, and can choose the wrong order."], "values": {"formation_energy_eV_per_atom": -0.576, "energy_above_hull_meV_per_atom": 0, "cohesive_energy_eV_per_atom": 4.74, "band_gap_eV": 0.0, "states_at_fermi_level_per_eV_per_atom": 0.5, "unenhanced_sommerfeld_coefficient_mJ_per_K2_per_mol_of_atoms": 1.18, "density_g_per_cm3": 10.1, "volume_Å3_per_atom": 15.09, "magnetic_order": "antiferromagnetic", "kind_of_order_is_decided_in_this_method": true, "net_moment_μB_per_formula_unit": 0.0, "dimensions_of_bonding": 3, "is_polar": false, "nearest_neighbours_Å": {"Pd–Pd": 2.73, "V–Pd": 2.73, "Sc–Pd": 2.77}, "neighbours": {"Sc": "12 Pd (4 at 2.77 and 8 at 2.83 Å) [cuboctahedron]", "V": "12 Pd (8 at 2.73 and 4 at 2.77 Å) [cuboctahedron]", "Pd1": "4 Sc at 2.77 Å and 8 Pd at 2.83 Å [cuboctahedron]", "Pd2": "8 Pd at 2.73 Å and 4 V at 2.77 Å [cuboctahedron]", "Pd3": "2 V at 2.73 Å, 8 Pd (2 at 2.73, 4 at 2.77 and 2 at 2.83 Å) and 2 Sc at 2.83 Å [cuboctahedron]"}, "shortest_distances_of_other_pairs_Å": {"Sc–Sc": 3.91, "V–V": 3.91, "Sc–V": 3.94}, "lowest_mixture_of_other_formulas": [{"formula": "Sc2VPd9", "space_group": "P4/mmm", "share_of_atoms": 0.75, "formation_energy_eV_per_atom": -0.676, "structure_is_from": "Alexandria"}, {"formula": "VPd3", "space_group": "I4/mmm", "share_of_atoms": 0.25, "formation_energy_eV_per_atom": -0.278, "structure_is_from": "the Materials Project"}], "energy_above_that_mixture_meV_per_atom": 0}, "structure": {"cell": {"a": 3.913, "c": 7.888}, "sites": [["Sc", "1a", 0, 0, 0], ["V", "1b", 0, 0, 0.5], ["Pd", "1c", 0.5, 0.5, 0], ["Pd", "1d", 0.5, 0.5, 0.5], ["Pd", "4i", 0, 0.5, 0.2585]], "relaxed_in": "r²SCAN", "before_relaxation": {"source": "a calculated one from the Alexandria database", "space_group": "P4/mmm", "cell": {"a": 3.944, "c": 7.912}, "sites": [["Sc", "1a", 0, 0, 0], ["V", "1b", 0, 0, 0.5], ["Pd", "1c", 0.5, 0.5, 0], ["Pd", "1d", 0.5, 0.5, 0.5], ["Pd", "4i", 0, 0.5, 0.2608]]}}, "run_times": {"relaxation_and_ground_state": ["The learned potential PET-OMat, first guess at the structure, which DFT may not use (8 atoms): 10 s on 4 vCPUs (AMD EPYC).", "r²SCAN single point, 10 runs: from 8 s (8 atoms, 384 k-points, light settings) to 43 s (16 atoms, 196 k-points, spin-polarised, light settings) on 4 vCPUs (AMD EPYC), summing to 3.7 min.", "r²SCAN single point, 3 runs (16 atoms, spin-polarised): from 14 s (192 k-points, light settings) to 23 s (392 k-points) on 16 vCPUs (AMD EPYC), summing to 58 s.", "r²SCAN relaxation (8 atoms, 294 k-points, spin-polarised, 5 steps): 16 s on 16 vCPUs (AMD EPYC).", "r²SCAN single point (16 atoms, 392 k-points, spin-polarised): 3.9 min on 16 vCPUs (AMD EPYC).", "r²SCAN single point with band energies (16 atoms, 392 k-points, bands at 99 k-points, spin-polarised): 36 s on 16 vCPUs (AMD EPYC).", "Together these used 1.8 vCPU-hours."]}}